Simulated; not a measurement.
{"formula": "Nb6MoNi", "space_group": "I4/mmm", "property": "electric field gradients and quadrupole couplings", "method": {"name": "r²SCAN", "program": "our DFT code", "known_error": "In our tests on 74 crystals, 83 quadrupole couplings of various elements lay typically 10% from the measured ones, and within 25% four times in five, though small ones can be far off."}, "notes": ["The gradients are for atoms at rest. Vzz is the tensor's principal value of largest size. A coupling is the size of eQVzz/h, for the isotope's tabulated quadrupole moment Q (Stone, IAEA, INDC(NDS)-0833, 2021). A site's number counts its element's sites in the structure's order.", "The gradient at Ni is less sure than the known error says. In our repeats of gradients over 0.3 × 10²¹ V/m² that passed our other checks, our DFT code's and VASP's sizes differed by over a quarter at 17 of 48 sites of Ni and 12 of 44 of Ir, against 4% of all others."], "caution": "Some of these results are doubtful; see the notes after them.", "structure": {"cell": {"a": 4.55, "c": 13.017}, "sites": [["Nb", "4e", 0, 0, 0.2482], ["Nb", "8g", 0, 0.5, 0.1204], ["Mo", "2a", 0, 0, 0], ["Ni", "2b", 0, 0, 0.5]], "relaxed_in": "r²SCAN", "starting_structure": "a calculated one from the Alexandria database"}, "values": {"sites": {"Nb1": {"Vzz_1e21_V_per_m2": 4.21, "asymmetry": 0.0, "Vzz_axis": "along c", "isotope": "93Nb", "quadrupole_coupling_size_MHz": 32.6, "highest_NQR_line_MHz": 5.43}, "Nb2": {"Vzz_1e21_V_per_m2": 1.15, "asymmetry": 0.53, "Vzz_axis": "along c", "isotope": "93Nb", "quadrupole_coupling_size_MHz": 8.87, "highest_NQR_line_MHz": 1.44}, "Mo": {"Vzz_1e21_V_per_m2": -14.6, "asymmetry": 0.0, "isotope": "95Mo", "quadrupole_coupling_size_MHz": 7.78, "highest_NQR_line_MHz": 2.33}, "Ni": {"Vzz_1e21_V_per_m2": -2.16, "asymmetry": 0.0, "isotope": "61Ni", "quadrupole_coupling_size_MHz": 8.48, "highest_NQR_line_MHz": 4.24}}}, "ground_state": {"method": "r²SCAN", "program": "our DFT code", "energy_above_hull_meV_per_atom": 78, "magnetic_order": "none"}, "notes_on_the_results": {"notes": ["At Nb2, a coarser mesh of k-points changes the gradient by 6%.", "By Löwdin's projections, Nb1's d orbitals hold 4.36 electrons, and dxy + dx²−y² − (dxz + dyz)/2 − dz² is +0.01, with z along the axis of Vzz; Nb2's d orbitals hold 4.30 electrons, and dxy + dx²−y² − (dxz + dyz)/2 − dz² is −0.01, with z along the axis of Vzz. These counts move charge from anions to cations, so they compare only between sites with like neighbours, and to about 0.03 electron. A positive imbalance makes Vzz more positive, but uneven p orbitals, which aren't counted, often outweigh it.", "At Mo and Ni, a coarser mesh of k-points may change the gradient by up to a quarter, or by 0.04 × 10²¹ V/m² where it is small."]}, "run_times": {"this_property": ["Our DFT code, r²SCAN single point with electric field gradients (8 atoms, 3,087 k-points): 14 s on 16 vCPUs (AMD EPYC).", "Our DFT code, r²SCAN single point with electric field gradients (8 atoms, 1,600 k-points): 26 s on 4 vCPUs (AMD EPYC).", "Our DFT code, r²SCAN single point (8 atoms, 800 k-points): 22 s on 4 vCPUs (AMD EPYC).", "Together these used 6.9 vCPU-minutes."]}}